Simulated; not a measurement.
{"formula": "IrPd2Zn4", "space_group": "I4/mmm", "property": "electric field gradients and quadrupole couplings", "method": {"name": "r²SCAN", "program": "our DFT code", "known_error": "These runs use's own PAW data, which differ from the ground state's."}, "notes": ["The gradients are for atoms at rest. Vzz is the tensor's principal value of largest size. A coupling is the size of eQVzz/h, for the isotope's tabulated quadrupole moment Q (Stone, IAEA, INDC(NDS)-0833, 2021).", "Spin–orbit coupling is left out, which can move the gradients at and beside Ir. In our tests it moved some heavy elements' by next to nothing, and Bi's in Bi₂Se₃ by over half."], "caution": "Some of these results are doubtful; see the notes after them.", "values": {"sites": {"Ir": {"Vzz_1e21_V_per_m2": 12.2, "asymmetry": 0.0, "Vzz_axis": "along c", "isotope": "191Ir", "quadrupole_coupling_size_MHz": 241, "highest_NQR_line_MHz": 121}, "Pd": {"Vzz_1e21_V_per_m2": -10.8, "asymmetry": 0.57, "isotope": "105Pd", "quadrupole_coupling_size_MHz": 172, "highest_NQR_line_MHz": 48.9}, "Zn": {"Vzz_1e21_V_per_m2": 8.36, "asymmetry": 0.84, "isotope": "67Zn", "quadrupole_coupling_size_MHz": 24.7, "highest_NQR_line_MHz": 6.69}}}, "structure": {"cell": {"a": 5.829, "c": 6.248}, "sites": [["Ir", "2a", 0, 0, 0], ["Pd", "4c", 0, 0.5, 0], ["Zn", "8f", 0.25, 0.25, 0.25]], "relaxed_in": "r²SCAN", "starting_structure": "a calculated one from the Alexandria database"}, "ground_state": {"method": "r²SCAN", "program": "our DFT code", "energy_above_hull_meV_per_atom": 26, "magnetic_order": "none"}, "notes_on_the_results": {"notes": ["By Löwdin's projections in our DFT code, Ir's d orbitals hold 8.58 electrons, and dxy + dx²−y² − (dxz + dyz)/2 − dz² is −0.18, with z along the axis of Vzz. These counts move charge from anions to cations, so they compare only between sites with like neighbours, and to about 0.03 electron. A positive imbalance makes Vzz more positive, but uneven p orbitals, which aren't counted, often outweigh it.", "The gradient at Pd is what is left of large parts that cancel. In our repeats of gradients over 0.3 × 10²¹ V/m² that passed our other checks, our DFT code's and VASP's sizes differed by over a quarter at 3 of 36 sites of Pd.", "The gradient at Ir is less sure than the known error says.", "At Pd and Zn, a coarser mesh of k-points may change the gradient by up to a quarter, or by 0.04 × 10²¹ V/m² where it is small.", "Where the asymmetry is near 1, Vzz's sign and axis say little."]}, "run_times": {"this_property": ["Our DFT code, r²SCAN single point with electric field gradients (7 atoms, 16×16×16 k-mesh): 70 s on 4 vCPUs (Intel Xeon).", "Our DFT code, r²SCAN single point with electric field gradients on a coarser k-mesh as a check (7 atoms, 12×12×12 k-mesh): 21 s on 4 vCPUs (Intel Xeon).", "Our DFT code, r²SCAN single point (7 atoms, 864 k-points): 18 s on 4 vCPUs (AMD EPYC).", "Together these used 7.3 vCPU-minutes."]}}